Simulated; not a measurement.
{"formula": "GaAlAs2", "space_group": "P-4m2", "property": "core-level binding energy in X-ray photoemission", "of": {"line": "Ga 2p3/2"}, "method": {"name": "HSE06 without the valence electrons' spin–orbit coupling, with a core electron taken out of one atom in a supercell of 32 atoms, and the valence electrons relaxed (ΔSCF)", "program": "dft", "known_error": "In our tests without moments, this calculation in HSE06 put 15 measured lines of elements past Ti too low by 0.4 to 2.8 eV, so only differences between one element's crystals should be set against measurements."}, "notes": ["The hole leaves the supercell charged. The DFT code adds 0.24 eV for its periodic images, with the electrons' permittivity of 9.7 that it gives in r²SCAN.", "Counted from the valence band's top, an energy tells as much of that top as of the atom's charge, and a spectrum that is counted from the Fermi level would lie higher.", "The energies are the calculation's own, with no measured line to set their scale. In the supercell, the DFT code's search for a lower state of the electrons was off. Satellites, vibrations and surfaces are left out.", "The remaining notes are on the crystal's structure and ground state.", "The gap in r²SCAN is typically 20 to 30% too narrow, by our tests."], "values": {"binding_energy_from_the_valence_band_top_eV": 1113.56, "counted_from": "the valence band's top"}, "structure": {"cell": {"a": 4.013, "c": 5.668}, "sites": [["Ga", "1a", 0, 0, 0], ["Al", "1c", 0.5, 0.5, 0.5], ["As", "2g", 0, 0.5, 0.2507]], "relaxed_in": "r²SCAN", "starting_structure": "a calculated one from the Open Quantum Materials Database"}, "ground_state": {"method": "r²SCAN", "program": "dft", "energy_above_hull_meV_per_atom": 4, "magnetic_order": "none"}, "notes_on_the_results": {"notes": ["The same calculation in plain r²SCAN gives 1119.18 eV. Part of that difference is the core's own, and alike in all of the element's crystals."]}, "run_times": {"this_property": ["HSE06 single point (4 atoms, 128 k-points): 12 s on 16 vCPUs (AMD EPYC).", "r²SCAN DFPT permittivity and Born charges with their ground state (4 atoms, 245 k-points, 968-point k-mesh for the density and further k-points of its own for the field's response): 42 s on 4 vCPUs (AMD EPYC).", "pydefect, image-charge correction: 2 s on 4 vCPUs (Intel Xeon).", "HSE06 ΔSCF core-level binding energy from a ground state and a spin-polarised core-hole run (32 atoms, 16 k-points): 11 min on 16 vCPUs (AMD EPYC).", "r²SCAN single point (4 atoms, 128 k-points): 6 s on 4 vCPUs (AMD EPYC).", "r²SCAN ΔSCF core-level binding energy from a ground state and a spin-polarised core-hole run (32 atoms, 16 k-points): 27 s on 16 vCPUs (AMD EPYC).", "Together these used 3.2 vCPU-hours."]}}